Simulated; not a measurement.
{"series": "Exchange of X in HfX4 with HF, in the gas", "what_changes": "the ligand X", "about": "These values are gathered from the members' own records, and the series may have further members that aren't given here. A pair of members is compared in the methods that have both. The methods disagree on it if two put it in opposite orders, each by more than any stated margin, and it's otherwise too close to tell if one is within that margin. Signs are counted likewise. A percentage is null where the mean size is within the margin. Agreement between methods doesn't show that they're right.", "quantities": [{"quantity": "the reaction's enthalpy at 298 K, in kJ/mol", "methods_and_checks": ["Single points, in Gaussian bases, on PBE0-D3(BJ) structures, with shared vibrational and spin–orbit terms. CCSD(T) is in a triple-zeta basis, with MP2's correction to quadruple zeta. A member may never have been made. The check that follows covers only the members that are marked as within it. On 30 measured exchange enthalpies (nearly all the mean, per ligand, of replacing all of a centre's halides, methyls or hydrides with HF or water), ωB97M-V is off by a mean of 5 kJ/mol (11%), and passes the marks that were set beforehand."], "members": [{"member": "HfH4 (X = H)", "note": "It's within the check.", "ωB97M-V": -244.0, "PBE0-D3(BJ)": -239.0, "r²SCAN-D4": -257.5, "ωB97M(2)": -248.8, "CCSD(T)": -253.3}, {"member": "HfMe4 (X = Me)", "note": "It's within the check.", "ωB97M-V": -237.4, "PBE0-D3(BJ)": -231.0, "r²SCAN-D4": -242.7, "ωB97M(2)": -238.6, "CCSD(T)": -243.3}, {"member": "HfEt4 (X = Et)", "note": "It's within the check.", "ωB97M-V": -247.1, "PBE0-D3(BJ)": -239.9, "r²SCAN-D4": -251.4, "ωB97M(2)": -246.7, "CCSD(T)": -251.0}, {"member": "HfCl4 (X = Cl)", "note": "It's within the check.", "ωB97M-V": -23.8, "PBE0-D3(BJ)": -17.3, "r²SCAN-D4": -25.3, "ωB97M(2)": -21.1, "CCSD(T)": -25.0}, {"member": "HfBr4 (X = Br)", "note": "It's within the check.", "ωB97M-V": -26.4, "PBE0-D3(BJ)": -16.8, "r²SCAN-D4": -27.5, "ωB97M(2)": -17.4, "CCSD(T)": -23.1}, {"member": "HfI4 (X = I)", "note": "It's within the check.", "ωB97M-V": -41.2, "PBE0-D3(BJ)": -27.1, "r²SCAN-D4": -42.1, "ωB97M(2)": -26.5, "CCSD(T)": -32.3}, {"member": "Hf(NMe2)4 (X = NMe2, dimethylamido)", "ωB97M-V": -117.0, "PBE0-D3(BJ)": -112.5, "r²SCAN-D4": -122.2, "ωB97M(2)": -112.8, "CCSD(T)": -114.2}, {"member": "Hf(NEtMe)4 (X = NEtMe, ethylmethylamido)", "ωB97M-V": -126.0, "PBE0-D3(BJ)": -121.1, "r²SCAN-D4": -133.0, "ωB97M(2)": -122.0}, {"member": "Hf(NEt2)4 (X = NEt2, diethylamido)", "ωB97M-V": -129.0, "PBE0-D3(BJ)": -123.7, "r²SCAN-D4": -136.7, "ωB97M(2)": -124.5}, {"member": "Hf(OMe)4 (X = OMe, methoxo)", "ωB97M-V": -48.5, "PBE0-D3(BJ)": -47.0, "r²SCAN-D4": -50.8, "ωB97M(2)": -45.5, "CCSD(T)": -44.3}, {"member": "Hf(OEt)4 (X = OEt, ethoxo)", "ωB97M-V": -47.9, "PBE0-D3(BJ)": -46.6, "r²SCAN-D4": -50.6, "ωB97M(2)": -44.2, "CCSD(T)": -42.4}, {"member": "Hf(OiPr)4 (X = OiPr, isopropoxo)", "ωB97M-V": -46.9, "PBE0-D3(BJ)": -45.8, "r²SCAN-D4": -50.4, "ωB97M(2)": -42.7}, {"member": "Hf(OtBu)4 (X = OtBu, tert-butoxo)", "ωB97M-V": -43.0, "PBE0-D3(BJ)": -42.2, "r²SCAN-D4": -47.3, "ωB97M(2)": -38.0}], "agreement": {"margin": 4.0, "all methods": {"on_each_member's_sign": {"agree": 13, "disagree": 0}, "on_each_pair's_order": {"agree": 68, "disagree": 0, "too_close_to_tell": 10}}, "PBE0-D3(BJ) against ωB97M-V": {"on_each_member's_sign": {"agree": 13, "disagree": 0}, "on_each_pair's_order": {"agree": 70, "disagree": 0, "too_close_to_tell": 8}, "mean_difference": 5.25, "mean_absolute_difference_as_percent_of_the_mean_size": 4.9, "mean_absolute_difference_in_changes_between_members_as_percent_of_their_mean_size": 4.5}, "r²SCAN-D4 against ωB97M-V": {"on_each_member's_sign": {"agree": 13, "disagree": 0}, "on_each_pair's_order": {"agree": 68, "disagree": 0, "too_close_to_tell": 10}, "mean_difference": -4.56, "mean_absolute_difference_as_percent_of_the_mean_size": 4.3, "mean_absolute_difference_in_changes_between_members_as_percent_of_their_mean_size": 3.9}, "ωB97M(2) against ωB97M-V": {"on_each_member's_sign": {"agree": 13, "disagree": 0}, "on_each_pair's_order": {"agree": 70, "disagree": 0, "too_close_to_tell": 8}, "mean_difference": 3.8, "mean_absolute_difference_as_percent_of_the_mean_size": 4.5, "mean_absolute_difference_in_changes_between_members_as_percent_of_their_mean_size": 5.3}, "CCSD(T) against ωB97M-V": {"on_each_member's_sign": {"agree": 9, "disagree": 0}, "on_each_pair's_order": {"agree": 33, "disagree": 0, "too_close_to_tell": 3}, "mean_difference": 0.489, "mean_absolute_difference_as_percent_of_the_mean_size": 4.4, "mean_absolute_difference_in_changes_between_members_as_percent_of_their_mean_size": 6.4}}}, {"quantity": "the saddle point's enthalpy over the separate reactants at 298 K, in kJ/mol", "methods_and_checks": ["Single points, in Gaussian bases, on PBE0-D3(BJ) structures, with shared vibrational and spin–orbit terms. CCSD(T) is in a triple-zeta basis, with MP2's correction to quadruple zeta. A member may never have been made. The check that follows covers only the members that are marked as within it. A check on 9 measured activation energies (of β-hydride elimination from alkyls of B, Al and Ga, and of the decay of SiH4, Si2H6 and GeH4) missed its marks, as only 5 gave a saddle in PBE0. With ωB97M-V added for such saddles, 9 of the same cases give one, and ωB97M-V is off by a mean of 10 kJ/mol (6.3%), and most on Si2H6, whose saddle lies under its products. Its changes between like molecules are 83% off, and too few are clear for a verdict. Any complex of the two reactants isn't calculated here. Where a Lewis acid meets a base such as NH3 or H2O, the barrier from their complex can be higher by 100 kJ/mol or more."], "members": [{"member": "HfCl4 (X = Cl)", "note": "The saddle lies below the separate reactants, which first bind to each other.", "ωB97M-V": 0.0, "PBE0-D3(BJ)": -0.9, "r²SCAN-D4": -12.1, "ωB97M(2)": 3.7, "CCSD(T)": 4.7}, {"member": "HfBr4 (X = Br)", "ωB97M-V": 3.8, "PBE0-D3(BJ)": 3.4, "r²SCAN-D4": -8.1, "ωB97M(2)": 10.7, "CCSD(T)": 9.1}, {"member": "HfI4 (X = I)", "ωB97M-V": 5.7, "PBE0-D3(BJ)": 5.4, "r²SCAN-D4": -5.7, "ωB97M(2)": 15.7, "CCSD(T)": 14.7}, {"member": "Hf(NEtMe)4 (X = NEtMe, ethylmethylamido)", "note": "The saddle lies below the separate reactants, which first bind to each other. ", "ωB97M-V": -47.5, "PBE0-D3(BJ)": -52.0, "r²SCAN-D4": -58.2, "ωB97M(2)": -46.6}, {"member": "Hf(NEt2)4 (X = NEt2, diethylamido)", "note": "The saddle lies below the separate reactants, which first bind to each other.", "ωB97M-V": -42.6, "PBE0-D3(BJ)": -43.5, "r²SCAN-D4": -51.3, "ωB97M(2)": -39.3}, {"member": "Hf(OMe)4 (X = OMe, methoxo)", "note": "The saddle lies below the separate reactants, which first bind to each other.", "ωB97M-V": -42.8, "PBE0-D3(BJ)": -42.7, "r²SCAN-D4": -52.0, "ωB97M(2)": -40.4, "CCSD(T)": -38.8}, {"member": "Hf(OEt)4 (X = OEt, ethoxo)", "note": "The saddle lies below the separate reactants, which first bind to each other.", "ωB97M-V": -44.9, "PBE0-D3(BJ)": -44.5, "r²SCAN-D4": -53.3, "ωB97M(2)": -41.8, "CCSD(T)": -40.0}, {"member": "Hf(OiPr)4 (X = OiPr, isopropoxo)", "note": "The saddle lies below the separate reactants, which first bind to each other. In enthalpy the saddle lies below the separate products, so parting those takes more than this barrier.", "ωB97M-V": -46.9, "PBE0-D3(BJ)": -45.5, "r²SCAN-D4": -53.8, "ωB97M(2)": -43.2}, {"member": "Hf(OtBu)4 (X = OtBu, tert-butoxo)", "note": "The saddle lies below the separate reactants, which first bind to each other. In enthalpy the saddle lies below the separate products, so parting those takes more than this barrier.", "ωB97M-V": -49.5, "PBE0-D3(BJ)": -47.2, "r²SCAN-D4": -57.0, "ωB97M(2)": -45.0}], "agreement": {"margin": 4.0, "all methods": {"on_each_member's_sign": {"agree": 6, "disagree": 3}, "on_each_pair's_order": {"agree": 22, "disagree": 0, "too_close_to_tell": 14}}, "PBE0-D3(BJ) against ωB97M-V": {"on_each_member's_sign": {"agree": 7, "disagree": 0, "too_close_to_tell": 2}, "on_each_pair's_order": {"agree": 22, "disagree": 0, "too_close_to_tell": 14}, "mean_difference": -0.311, "mean_absolute_difference_as_percent_of_the_mean_size": 3.9, "mean_absolute_difference_in_changes_between_members_as_percent_of_their_mean_size": 7.9}, "r²SCAN-D4 against ωB97M-V": {"on_each_member's_sign": {"agree": 6, "disagree": 1, "too_close_to_tell": 2}, "on_each_pair's_order": {"agree": 23, "disagree": 0, "too_close_to_tell": 13}, "mean_difference": -9.64, "mean_absolute_difference_as_percent_of_the_mean_size": 30.6, "mean_absolute_difference_in_changes_between_members_as_percent_of_their_mean_size": 8.9}, "ωB97M(2) against ωB97M-V": {"on_each_member's_sign": {"agree": 7, "disagree": 0, "too_close_to_tell": 2}, "on_each_pair's_order": {"agree": 23, "disagree": 0, "too_close_to_tell": 13}, "mean_difference": 4.28, "mean_absolute_difference_as_percent_of_the_mean_size": 13.6, "mean_absolute_difference_in_changes_between_members_as_percent_of_their_mean_size": 11.3}, "CCSD(T) against ωB97M-V": {"on_each_member's_sign": {"agree": 3, "disagree": 0, "too_close_to_tell": 2}, "on_each_pair's_order": {"agree": 7, "disagree": 0, "too_close_to_tell": 3}, "mean_difference": 5.58, "mean_absolute_difference_as_percent_of_the_mean_size": 28.7, "mean_absolute_difference_in_changes_between_members_as_percent_of_their_mean_size": 7.2}}}]}